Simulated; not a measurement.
{"fragment": "H", "formula": "H", "covered_by": "CO*, 10 in the cell, or 9.8 a nm²", "face": "Ru(0001)", "about": "Part of a network of reactions for the thermal atomic layer deposition of Ru on itself. The slab was cut from the crystal at rev-vdW-DF2's lattice (a = 2.711, c = 4.276 Å), and is 6.4 Å thick, with its lowest 50% of atoms held. In rev-vdW-DF2's tests of this slab with Cl, CO and an adatom, a finer k-mesh than the energies' moved an energy of adsorption by up to 0.01 eV (0.5%), a wider cell (where the site was the same) by 0.01 eV (0.6%), and more held layers by 0.07 eV (3.3%), where the percentages are of those energies' mean size.", "method": "Plane-wave PAW DFT in our DFT code. rev-vdW-DF2 made the structures and vibrations, from starts that learned potentials proposed, and r²SCAN+rVV10, optB88-vdW and RPBE are single points on those structures. optB88-vdW is close kin to rev-vdW-DF2, so their agreement shows little. RPBE has no dispersion, so it binds large fragments too weakly, to the slab and to each other. A star marks what is adsorbed. Energies are electronic, with no zero-point energy unless they say so. PET-MAD ran with D3 dispersion. The slab is Ru64, with its lowest 32 atoms held, in a cell of 1.02 nm² by 22.5 Å, with a dipole correction. Its k-mesh is 2×2 shifted for structures and 3×3 shifted for energies, which are extrapolated from a Gaussian smearing of 0.2 eV. Each energy had a search for lower electronic states. rev-vdW-DF2's also tested for a magnet, and the other methods have spin only where it found one. In a bond or a structure the slab's atoms are marked (s) and the layer's (l), and z is from the slab's highest atom under the layer alone. Atoms count as bonded within 1.22 times the sum of their covalent radii plus 0.1 Å, and hollows of different stacking aren't told apart. Wavenumbers are with the slab held still, so by the reduced mass the stretch of a bond to one of its atoms is too low, by up to about half where that atom is much the lighter. The layer is held still too, so the stretch of a heavy atom's bond to one of its light atoms can be several times too low. The layer's copies are spectators, and whatever the equation names is added to them. Every structure has that same count, which stay whole on the slab but are arranged anew, and its energy is taken against the layer alone, as its own search arranged it, which needn't be the lowest way. What is added can squeeze the spectators into the rest of a small cell, which can cost more than on a wide face at this coverage. Only a metal atom that is added, bare or in a complex, may bond to spectators, and not if one of its ligands is their like. Any other bond to one counts as another species, and so as another step. Whether such a layer would form, or last at a process's temperature, isn't tested here.", "the_layer_alone_in_rev-vdW-DF2": {"copies_by_their_bonds": {"C to 3 Ru": 7, "C to 1 Ru": 3}}, "known_errors": ["Against 9 binding energies of H, O and small molecules on Ru, Rh and Ir, derived from measurements, the mean absolute error was 0.33 eV (29% of the mean size) in rev-vdW-DF2, 0.49 (43%) in r²SCAN+rVV10, 0.33 (29%) in optB88-vdW and 0.29 (25%) in RPBE. In rev-vdW-DF2, all of them were too strong. RPBE's error is mostly that of NH₃ and two alkanes, which it binds too weakly or not at all. In rev-vdW-DF2, 7 differences between them of over 0.2 eV (0.61 on average) were 25% off, and 100% had the right sign. So rev-vdW-DF2 missed our pass mark (0.2 eV and 25%, with differences under 50% off and 85% right in sign). Trends between faces are barely tested. No measured case had a halogen, a precursor or a large ligand, or was on Mo or a compound.", "That check is of clean faces. Among spectators only two values were checked, water's binding among O on Ru and CO's barrier to burning among O on Rh (with 0.44 of a layer, against the measured 0.5), and the mean absolute error was 0.18 eV (20% of the mean size) in rev-vdW-DF2, 0.33 (37%) in r²SCAN+rVV10, 0.18 (21%) in optB88-vdW and 0.27 (30%) in RPBE. These are too few for a pass.", "A lower arrangement may exist. A fragment that is no step's reactant has seldom had such a start.", "Of 161 random states and tops on covered faces, a search twice as long from another seed found one lower by over 0.1 eV for 29 (18%), by 1.12 eV at most, and only a higher one for 25. It found one for 1 of the 2 that had none.", "In 14 random cases with no spin in the narrower cells, VASP's r²SCAN+rVV10 gave the saddles' heights over their two ends within 0.008 eV of this program's on average (1.0% of their mean size), and 0.04 eV at worst."], "search": "The learned potential PET-MAD relaxed 56 starts, and then 32 changes to the lowest. Another learned potential relaxed the lowest again. DFT relaxed 5 of the proposed structures.", "reaction": "0.5 H2(g) → H*", "its_energy_eV": {"covered": {"rev-vdW-DF2": -0.5, "r²SCAN+rVV10": -0.57, "optB88-vdW": -0.46, "RPBE": -0.28, "range": "0.29 eV, 64% of their mean size (0.11 eV without RPBE)", "signs": "agree"}, "clean": {"rev-vdW-DF2": -0.62, "r²SCAN+rVV10": -0.73, "optB88-vdW": -0.56, "RPBE": -0.47}}, "rise_from_the_clean_face_eV": {"rev-vdW-DF2": 0.11, "r²SCAN+rVV10": 0.15, "optB88-vdW": 0.09, "RPBE": 0.2, "range": "0.11 eV, 80% of their mean size (0.06 eV without RPBE)", "signs": "agree"}, "in_rev-vdW-DF2": {"bonded": "H to 3 Ru", "bonded_on_the_clean_face": "H to 3 Ru", "bonds_to_the_slab_Å": {"H1–Ru(s)": [1.9, 1.91, 1.91]}, "bader_charge_e": -0.23, "work_function_eV": {"the_layer_alone": 6.91, "with_it": 6.82}, "wavenumbers_cm-1": "748 789 1167", "to_the_nearest_spectators_Å": ["H1–C(l) 3.16", "H1–C(l) 3.16", "H1–C(l) 3.19"], "structure_Å": "H1 0.00 0.00 1.05; Ru(s) -1.33 0.77 -0.06; Ru(s) 0.00 -1.55 -0.06; Ru(s) 1.35 0.77 -0.05; C(l) 2.77 1.48 1.39; C(l) 0.09 -3.14 1.39; C(l) 2.67 -1.55 1.83"}, "run_times": ["a search for a fragment's layers with the learned potential PET-MAD (104 atoms): 2,716 s on 16 vCPUs (AMD EPYC).", "anneals by molecular dynamics, and relaxations with a learned potential, and not DFT (84 atoms): 67 s on one shared H100.", "relaxations with a learned potential, and not DFT, 2 runs (84 to 85 atoms): 2 to 3 s each on one shared H100.", "rev-vdW-DF2 relaxation of a slab in our DFT code, 9 runs (84 to 85 atoms): 60 to 288 s each on 16 vCPUs (AMD EPYC, Intel Xeon).", "rev-vdW-DF2 single point on a slab in our DFT code, with a search for lower electronic states, 3 runs (84 to 85 atoms): 22 to 457 s each on 16 vCPUs (AMD EPYC, Intel Xeon).", "a search for a fragment's poses with the learned potential PET-MAD (65 atoms): 41 s on 16 vCPUs (AMD EPYC).", "a search for a fragment's poses among spectators with the learned potential PET-MAD (85 atoms): 265 s on 16 vCPUs (AMD EPYC).", "r²SCAN+rVV10 single point on a slab in our DFT code, with a search for lower electronic states, 2 runs (84 to 85 atoms): 137 to 186 s each on 16 vCPUs (AMD EPYC).", "optB88-vdW single point on a slab in our DFT code, with a search for lower electronic states, 2 runs (84 to 85 atoms): 42 to 113 s each on 16 vCPUs (AMD EPYC, Intel Xeon).", "RPBE single point on a slab in our DFT code, with a search for lower electronic states, 2 runs (84 to 85 atoms): 32 to 84 s each on 16 vCPUs (AMD EPYC, Intel Xeon).", "rev-vdW-DF2 force constants of an adsorbate by finite differences in our DFT code (85 atoms): 79 s on 16 vCPUs (AMD EPYC)."]}